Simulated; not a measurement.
{"formula": "RbGd2AgS4", "space_group": "Cmcm", "property": "altermagnetism and spin splitting", "method": {"name": "r²SCAN+rVV10", "program": "dft", "known_error": "Its classing of a given order agreed with a second analysis for all 137 antiferromagnets in our tests, so it is as sure as the calculated order and structure."}, "notes": ["In the calculated order, spins are opposed in all of the Gd–Gd pairs at 4.05 Å and in none at 4.08 Å. The real crystal's pattern can be another.", "The remaining notes are on the crystal's structure and ground state.", "The gap in r²SCAN+rVV10 is typically 20 to 30% too narrow, by our tests.", "r²SCAN+rVV10 can choose the wrong magnetic order, or give one to a crystal that really has none."], "values": {"is_altermagnet": false, "largest_spin_moment_within_a_sphere_μB": 6.96, "best_other_order_less_best_altermagnet_meV_per_magnetic_atom": -3.2}, "structure": {"cell": {"a": 4.083, "b": 13.677, "c": 14.185}, "sites": [["Rb", "4c", 0, 0.1149, 0.25], ["Ag", "4c", 0, 0.8352, 0.25], ["Gd", "8f", 0, 0.368, 0.0642], ["S", "4a", 0, 0, 0], ["S", "4c", 0, 0.4387, 0.25], ["S", "8f", 0, 0.2627, 0.6018]], "relaxed_in": "r²SCAN+rVV10", "starting_structure": "a calculated one, made by putting other elements into a structure from the Materials Project or the Crystallography Open Database and relaxing it with the learned potential PET-OMat"}, "ground_state": {"method": "r²SCAN+rVV10", "program": "dft", "energy_above_hull_meV_per_atom": 13, "magnetic_order": "antiferromagnetic"}, "notes_on_the_results": {"notes": ["It isn't an altermagnet, since an inversion takes one spin's atoms to the other's, which makes the two spins' bands the same at every k-point. Of the orders that were searched, the best altermagnet lies 3.2 meV per Gd higher. That compares the best order of each sort on the structure and k-points of the search's rougher runs, and so leaves out what each gains by relaxing."]}}